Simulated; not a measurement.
{"material": "amorphous Ta₅₇Hf₄₃ oxide", "family": "amorphous high-κ oxides", "design": {"base": "Ta", "second": "Hf", "second_percent": 43, "third": null, "third_percent": 0, "fourth": null, "fourth_percent": 0, "nitrogen": 0}, "nominal_atomic_percent": {"Hf": 13.09, "O": 69.56, "Ta": 17.35}, "method": "One cell of this glass, which learned potentials quenched from the melt and DFT then relaxed. One cell's values scatter about the glass's. Springs kept the hot anions from pairing. So fast a quench leaves more disorder than a real glass has, and the composition may really crystallise or unmix. VASP then calculated the cells in r²SCAN+rVV10 at one k-point, without spin. A cell counts as relaxed if no force is over 0.15 eV/Å. A learned potential proposes how the ions follow a strain or a field, and directions in which it slides are pinned. That can leave one cell's modulus a fifth too high. The moduli are Voigt's averages, an upper bound. Neighbours are counted within 1.32 times the cation's usual distance to its three nearest anions, and their means are over the cations. The mean bond length averages each kind of bond's median. The formation energy is from the elements' crystals and molecules, whose runs had their own cutoff and k-meshes, with no correction. The electrons' responses are plain r²SCAN's. The spectrum is of independent electrons on a finer mesh, with the empty bands raised by HSE06's shift. Tauc's line is fitted where α is 30,000 to 200,000 per cm, and no gap is given where it ends well below the cells' lowest transitions. The index is at 633 nm, from ε∞ in a finite field, with that spectrum's dispersion.", "check_against_measurements": {"summary": "Against measurements on dense films and bulk glasses of oxides and oxynitrides, this method's mean error, and its root-mean-square error in a change, were: density 1% low and 5% (45 cases); Young's modulus 18% low and 21% (29 cases); index 1% high and 3% (34 cases); dielectric constant κ 3% low and 37% (76 cases); Tauc gap 13% low and 23% (31 cases, and 1 with no value). Over amorphous materials of all sorts, they were 1% high and 2% for 50 bond lengths, and 1% high and 13% for 53 coordination numbers. No formation energy or thermal conductivity was compared.", "properties": {"density": {"bar": "met", "least_change_taken_as_resolved": "12%"}, "Young's modulus": {"bar": "missed, with an error in a change of 21% (23% among films), against a bar of 11% and 64% for predicting no change", "least_change_taken_as_resolved": "26%"}, "refractive index": {"bar": "missed, with an error in a change of 4.1% among films, against a bar of 3.5% and 19% for predicting no change", "least_change_taken_as_resolved": "7%"}, "dielectric constant κ": {"bar": "missed, with an error in a change of 37% (45% among films), against a bar of 15% and 90% for predicting no change", "least_change_taken_as_resolved": "57%"}, "Tauc gap": {"bar": "missed, with an error in a change of 23%, against a bar of 9% and 39% for predicting no change", "least_change_taken_as_resolved": "26%"}, "mean bond length": {"bar": "missed, with an error in a change of 2.7% among films, against a bar of 2% and 22% for predicting no change", "least_change_taken_as_resolved": "4%"}, "mean coordination number": {"bar": "missed, with an error in a change of 13% (15% among films), against a bar of 10% and 69% for predicting no change", "least_change_taken_as_resolved": "17%"}}}, "atoms_in_the_cell": {"Hf": 13, "O": 71, "Ta": 18}, "density_g_per_cm3": 8.558, "youngs_modulus_gpa": 112.352, "mean_coordination": 6.065, "mean_bond_length_angstrom": 2.029, "formation_energy_ev_per_atom": -3.302, "bulk_modulus_gpa": 102.483, "shear_modulus_gpa": 42.645, "failures": [], "structure_from_the_learned_potential": {"cubic_cell_side_angstrom": 10.979, "positions_angstrom": {"Hf": [[0.322, 4.982, 3.712], [10.777, 6.339, 0.598], [2.33, 7.16, 8.949], [5.17, 8.107, 0.012], [5.227, 1.929, 7.983], [1.504, 10.002, 5.028], [6.601, 2.754, 5.092], [6.299, 7.837, 3.364], [5.11, 10.844, 4.757], [2.244, 10.247, 9.781], [0.12, 5.176, 7.151], [10.145, 8.616, 3.031], [7.876, 7.35, 9.029]], "O": [[3.845, 5.455, 6.112], [6.761, 6.265, 2.256], [4.645, 6.97, 4.078], [1.701, 6.475, 10.819], [6.353, 9.964, 3.367], [0.671, 7.188, 7.493], [6.637, 3.668, 3.322], [4.419, 6.294, 0.682], [1.815, 5.183, 8.373], [3.408, 8.433, 10.249], [0.762, 3.118, 7.472], [0.297, 3.037, 4.043], [9.122, 4.918, 1.102], [0.973, 8.684, 9.471], [3.979, 4.076, 2.173], [6.853, 1.163, 1.557], [5.426, 9.102, 5.964], [7.36, 2.281, 7.283], [6.024, 8.501, 8.965], [6.494, 1.831, 9.726], [0.922, 2.396, 10.542], [0.358, 10.803, 10.488], [10.47, 6.646, 2.779], [3.233, 9.063, 7.933], [8.637, 2.413, 4.645], [6.786, 10.774, 8.05], [2.698, 10.368, 0.8], [10.832, 0.485, 4.983], [9.26, 10.828, 2.966], [8.74, 9.607, 6.283], [3.38, 10.167, 3.888], [2.309, 5.435, 3.32], [10.842, 4.763, 10.096], [10.798, 8.468, 1.073], [1.02, 9.644, 3.086], [4.447, 0.053, 9.439], [9.165, 4.29, 7.574], [6.777, 4.709, 5.786], [1.234, 5.456, 5.503], [9.274, 9.083, 8.665], [9.742, 5.237, 5.194], [5.984, 3.953, 8.608], [4.691, 8.609, 1.968], [9.518, 7.271, 10.295], [9.026, 2.722, 10.127], [9.209, 6.872, 7.308], [6.925, 7.102, 10.834], [2.824, 4.242, 10.791], [4.243, 6.241, 8.544], [9.788, 1.012, 7.463], [2.359, 8.125, 5.28], [7.651, 7.287, 4.781], [5.127, 1.724, 3.855], [1.735, 0.817, 8.525], [10.657, 8.472, 5.051], [0.671, 4.596, 1.593], [5.02, 3.139, 6.401], [2.338, 7.447, 2.031], [4.63, 0.387, 6.753], [8.753, 10.215, 0.303], [6.763, 6.444, 7.455], [10.005, 2.209, 1.856], [7.86, 5.234, 9.674], [6.207, 9.915, 0.43], [4.408, 1.635, 0.915], [6.968, 0.657, 5.38], [3.539, 2.736, 8.693], [0.606, 10.004, 6.992], [6.317, 3.832, 0.707], [8.173, 8.55, 2.393], [2.121, 0.791, 5.815]], "Ta": [[8.161, 5.962, 5.916], [1.989, 3.487, 9.335], [5.617, 0.695, 10.882], [7.34, 5.365, 0.73], [0.74, 1.218, 7.034], [10.233, 9.353, 10.42], [10.459, 3.291, 0.335], [5.017, 9.617, 7.705], [10.017, 1.674, 3.737], [2.843, 9.218, 2.22], [5.36, 2.885, 2.195], [2.874, 5.535, 1.289], [7.725, 10.446, 1.907], [8.117, 0.28, 6.873], [5.257, 5.203, 7.375], [7.984, 3.502, 8.776], [3.009, 6.464, 4.809], [10.349, 8.608, 6.96]]}}, "structure_relaxed_by_dft": {"cubic_cell_side_angstrom": 10.921, "positions_angstrom": {"Hf": [[0.298, 4.923, 3.696], [10.734, 6.317, 0.598], [2.328, 7.116, 8.899], [5.142, 8.044, 0.002], [5.211, 1.905, 7.943], [1.507, 9.924, 5.007], [6.565, 2.758, 5.056], [6.254, 7.81, 3.393], [5.046, 10.816, 4.722], [2.231, 10.22, 9.71], [0.117, 5.165, 7.154], [10.075, 8.563, 3.031], [7.84, 7.307, 8.981]], "O": [[3.765, 5.417, 6.12], [6.737, 6.24, 2.283], [4.633, 6.874, 4.058], [1.696, 6.45, 10.76], [6.295, 9.929, 3.345], [0.688, 7.16, 7.471], [6.695, 3.612, 3.265], [4.424, 6.241, 0.661], [1.819, 5.149, 8.337], [3.376, 8.413, 10.211], [0.754, 3.122, 7.415], [0.341, 2.972, 4.048], [9.081, 4.902, 1.095], [0.962, 8.65, 9.425], [3.998, 4.068, 2.17], [6.79, 1.17, 1.551], [5.392, 9.028, 5.891], [7.314, 2.288, 7.226], [6.011, 8.462, 8.905], [6.48, 1.822, 9.677], [0.931, 2.357, 10.55], [0.365, 10.78, 10.425], [10.422, 6.606, 2.767], [3.197, 9.024, 7.884], [8.622, 2.378, 4.722], [6.726, 10.755, 7.985], [2.694, 10.352, 0.784], [10.779, 0.455, 5.0], [9.215, 10.755, 2.972], [8.694, 9.568, 6.237], [3.355, 10.084, 3.846], [2.285, 5.325, 3.308], [10.801, 4.701, 10.005], [10.725, 8.435, 1.077], [1.005, 9.575, 3.067], [4.407, 0.066, 9.354], [9.093, 4.281, 7.515], [6.678, 4.728, 5.697], [1.183, 5.457, 5.474], [9.198, 9.054, 8.611], [9.656, 5.162, 5.116], [5.963, 3.929, 8.572], [4.663, 8.541, 1.96], [9.505, 7.236, 10.214], [8.979, 2.673, 10.083], [9.191, 6.826, 7.274], [6.932, 7.098, 10.797], [2.791, 4.2, 10.74], [4.246, 6.231, 8.53], [9.744, 1.033, 7.431], [2.36, 8.07, 5.266], [7.666, 7.29, 4.766], [5.07, 1.746, 3.839], [1.746, 0.902, 8.49], [10.614, 8.442, 5.04], [0.661, 4.554, 1.574], [4.983, 3.13, 6.368], [2.322, 7.358, 2.059], [4.585, 0.376, 6.699], [8.695, 10.194, 0.283], [6.738, 6.397, 7.418], [9.888, 2.214, 1.884], [7.83, 5.215, 9.633], [6.156, 9.856, 0.438], [4.357, 1.656, 0.884], [6.901, 0.662, 5.328], [3.558, 2.77, 8.642], [0.636, 9.966, 6.994], [6.275, 3.81, 0.663], [8.111, 8.506, 2.356], [2.142, 0.786, 5.755]], "Ta": [[8.12, 5.918, 5.881], [1.956, 3.426, 9.277], [5.566, 0.686, 10.813], [7.295, 5.353, 0.745], [0.744, 1.225, 6.962], [10.184, 9.321, 10.36], [10.401, 3.265, 0.354], [4.991, 9.553, 7.638], [9.966, 1.646, 3.745], [2.822, 9.154, 2.179], [5.367, 2.853, 2.157], [2.87, 5.471, 1.291], [7.673, 10.387, 1.892], [8.077, 0.311, 6.806], [5.22, 5.157, 7.334], [7.937, 3.477, 8.749], [2.973, 6.397, 4.773], [10.298, 8.577, 6.946]]}}, "run_times": ["melt and quench on the learned potential PET-MAD-S 1.6 (with VASP's single points, to correct its pressure), 3 runs (102 atoms): 6,448 to 11,644 s each on 4 vCPUs (AMD EPYC).", "r²SCAN+rVV10 relaxation in VASP, 6 runs (98 to 102 atoms): 469 to 3,052 s each on 16 vCPUs (AMD EPYC, Intel Xeon).", "r²SCAN response to a field in VASP, 4 runs (98 to 102 atoms): 1,557 to 2,484 s each on 16 vCPUs (AMD EPYC, Intel Xeon).", "r²SCAN response to a field in VASP (again, by damped steps, as the Born charges had missed their sum rule) (102 atoms): 4,339 s on 16 vCPUs (AMD EPYC).", "r²SCAN+rVV10 force constants in VASP, 4 runs (98 to 102 atoms): 598 to 885 s each on 16 vCPUs (AMD EPYC, Intel Xeon).", "r²SCAN+rVV10 elastic constants in VASP, 6 runs (98 to 102 atoms): 880 to 1,564 s each on 16 vCPUs (AMD EPYC).", "HSE06 levels in VASP, 4 runs (98 to 102 atoms): 168 to 384 s each on 16 vCPUs (AMD EPYC, Intel Xeon).", "r²SCAN optical spectrum in VASP, 4 runs (98 to 102 atoms): 570 to 826 s each on 16 vCPUs (AMD EPYC, Intel Xeon).", "melt and quench on the learned potential PET-MAD-S 1.6, 3 runs (98 to 102 atoms): 4,179 to 4,637 s each on 4 vCPUs (Intel Xeon)."]}